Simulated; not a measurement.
{"formula": "VCrWO6", "space_group": "P4_2/mnm", "property": "random alloy", "of": {"alloy": "(V1-xCrx)2WO6", "x": 0.5}, "method": {"name": "r²SCAN+U (U = 1 eV on Cr, 1 eV on V and 3 eV on W) on a special quasirandom cell of 72 atoms, at 0 K and without the entropy of mixing; the gap is HSE06's without spin–orbit coupling, from that cell's highest filled level to its lowest empty one", "program": "The DFT code, and icet 4.0 for the arrangement", "known_error": "In our tests on 44 magnetic insulators of 3d metals, HSE06 missed the measured gap, mostly an edge of absorption, by 0.7 eV on average, and was usually too wide."}, "notes": ["The gap is that of one small arrangement, whose outermost levels may lie on a few atoms, so it can differ in a larger cell.", "r²SCAN+U can choose the wrong magnetic order for an end member, or give one to a crystal that really has none.", "The distances are means over each shared site's 6 nearest atoms.", "The formation energy is relative to Cr's fitted energy, V's fitted energy, W's fitted energy and O₂'s fitted energy."], "structure": {"cell": {"a": 4.606, "c": 8.927}, "sites": [[{"V": 0.5, "Cr": 0.5}, "4e", 0, 0, 0.3347], ["W", "2a", 0, 0, 0], ["O", "4f", 0.2956, 0.2956, 0], ["O", "8j", 0.3036, 0.3036, 0.3401]], "relaxed_in": "r²SCAN+U", "starting_structure": "one between the relaxed V2WO6 and Cr2WO6, both begun in the structure of V2WO6, which is a measured one from the Crystallography Open Database"}, "values": {"band_gap_eV": 2.21, "mixing_energy_meV_per_atom": -0.7, "interaction_parameter_eV_per_shared_site": -0.013, "formation_energy_eV_per_atom": -2.369, "net_spin_moment_μB_per_atom": 0.0, "mean_sizes_of_spin_moments_in_atomic_spheres_μB": {"Cr": 2.42, "V": 1.49}, "density_g_per_cm3": 6.71, "volume_Å3_per_atom": 10.52, "volume_above_vegards_law_percent": 0.0, "mean_nearest_neighbour_distances_Å": {"V–O": 2.0, "Cr–O": 1.98}}, "ground_state": {"method": "r²SCAN+U", "program": "dft", "energy_above_hull_meV_per_atom": 0}, "notes_on_the_results": {"notes": ["The cell's spins were started in the antiferromagnetic order that was found for Cr2WO6, with its ions' orbitals filled as in the end members. No other start was tried, so a lower state may exist, and a real alloy's spins may be disordered. The mixing energy is taken from each end member's own lowest state, which for V2WO6 is antiferromagnetic.", "The structure is the supercell's average, in V2WO6's symmetry, and the atoms lie up to 0.04 Å from its sites. A learned potential took the relaxation's first steps, and DFT finished it."]}, "run_times": {"this_property": ["r²SCAN+U single point, 14 runs (18 atoms): from 9 s (100 k-points, light settings) to 32 s (100 k-points, spin-polarised, light settings) on 4 vCPUs (AMD EPYC), summing to 4.0 min.", "r²SCAN+U single point, 10 runs (spin-polarised): from 12 s (18 atoms, 256 k-points) to 33 s (36 atoms, 64 k-points, light settings) on 16 vCPUs (AMD EPYC), summing to 3.5 min.", "r²SCAN+U search for the lowest filling of the orbitals, 2 runs (18 atoms, 18 k-points, spin-polarised, light settings): 13 s to 2.4 min each on 4 vCPUs (AMD EPYC).", "r²SCAN+U relaxation, 2 runs (18 atoms, 100 k-points, spin-polarised): 16 s (6 steps) and 17 s (5 steps) on 16 vCPUs (AMD EPYC).", "r²SCAN+U single point with band energies, 2 runs (18 atoms, 192 k-points, spin-polarised): 10 s (bands at 10 k-points) and 25 s (bands at 74 k-points) on 16 vCPUs (AMD EPYC).", "r²SCAN+U single point with band energies (18 atoms, 64 k-points, bands at 10 k-points, spin-polarised): 21 s on 4 vCPUs (AMD EPYC).", "r²SCAN+U+SOC single point with band energies (18 atoms, 64 k-points, bands at 10 k-points): 53 s on 16 vCPUs (AMD EPYC).", "The learned potential PET-OMat, first guess at the structure, which DFT may not use (18 atoms): 8 s on 4 vCPUs (AMD EPYC).", "r²SCAN+U single point, 12 runs: from 8 s (18 atoms, 75 k-points, light settings) to 64 s (18 atoms, 192 k-points, spin-polarised) on 4 vCPUs (Intel Xeon), summing to 6.0 min.", "r²SCAN+U single point, 10 runs (spin-polarised): from 11 s (36 atoms, 32 k-points, light settings) to 9.2 min (72 atoms, 4×4×4 k-mesh) on 16 vCPUs (Intel Xeon), summing to 15 min.", "r²SCAN+U relaxation, 3 runs (spin-polarised): from 8 s (18 atoms, 75 k-points, 6 steps) to 9.1 min (72 atoms, 36 k-points, 7 steps) on 16 vCPUs (Intel Xeon), summing to 9.4 min.", "r²SCAN+U single point with band energies, 5 runs (spin-polarised): from 14 s (18 atoms, 192 k-points, bands at 7 k-points) to 4.3 min (36 atoms, 112 k-points, bands at 100 k-points) on 16 vCPUs (Intel Xeon), summing to 8.3 min.", "The learned potential PET-OMat, relaxations of the shaken end members, with the choice of their supercell (72 atoms): 34 s on 4 vCPUs (AMD EPYC).", "icet and the learned potential PET-OMat, search for a special quasirandom structure, and its relaxation to start DFT from (72 atoms): 33 s on 4 vCPUs (AMD EPYC).", "HSE06 single point (36 atoms, 20 k-points, spin-polarised): 3.4 min on 16 vCPUs (Intel Xeon).", "Together these used 12 vCPU-hours.", "Of these, the runs added for a random alloy's supercell (methods run: r²SCAN+U, a learned potential, HSE06) used 12 vCPU-hours.", "A calculation may also rest on runs that weren't added for it.", "Its runs, timed or not, include those on its pure end members."]}}